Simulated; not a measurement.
{"material": "amorphous Si₆₂Al₃₈ oxynitride with 56% N", "family": "silicate glasses and oxynitrides", "design": {"base": "Al", "second": "Si", "second_percent": 62, "third": null, "third_percent": 0, "fourth": null, "fourth_percent": 0, "nitrogen": 56}, "nominal_atomic_percent": {"Al": 15.74, "N": 32.8, "O": 25.77, "Si": 25.68}, "method": "One cell of this glass, which learned potentials quenched from the melt and DFT then relaxed. One cell's values scatter about the glass's. Springs kept the hot anions from pairing. So fast a quench leaves more disorder than a real glass has, and the composition may really crystallise or unmix. VASP then calculated the cells in r²SCAN+rVV10 at one k-point, without spin. A cell counts as relaxed if no force is over 0.15 eV/Å. A learned potential proposes how the ions follow a strain or a field, and directions in which it slides are pinned. That can leave one cell's modulus a fifth too high. The moduli are Voigt's averages, an upper bound. Neighbours are counted within 1.32 times the cation's usual distance to its three nearest anions, and their means are over the cations. The mean bond length averages each kind of bond's median. The formation energy is from the elements' crystals and molecules, whose runs had their own cutoff and k-meshes, with no correction. The electrons' responses are plain r²SCAN's. The spectrum is of independent electrons on a finer mesh, with the empty bands raised by HSE06's shift. Tauc's line is fitted where α is 30,000 to 200,000 per cm, and no gap is given where it ends well below the cells' lowest transitions. The index is at 633 nm, from ε∞ in a finite field, with that spectrum's dispersion.", "check_against_measurements": {"summary": "Against measurements on dense films and bulk glasses of oxides and oxynitrides, this method's mean error, and its root-mean-square error in a change, were: density 1% low and 5% (45 cases); Young's modulus 18% low and 21% (29 cases); index 1% high and 3% (34 cases); dielectric constant κ 3% low and 37% (76 cases); Tauc gap 13% low and 23% (31 cases, and 1 with no value). Over amorphous materials of all sorts, they were 1% high and 2% for 50 bond lengths, and 1% high and 13% for 53 coordination numbers. No formation energy or thermal conductivity was compared.", "properties": {"density": {"bar": "met", "least_change_taken_as_resolved": "12%"}, "Young's modulus": {"bar": "missed, with an error in a change of 21% (23% among films), against a bar of 11% and 64% for predicting no change", "least_change_taken_as_resolved": "26%"}, "refractive index": {"bar": "missed, with an error in a change of 4.1% among films, against a bar of 3.5% and 19% for predicting no change", "least_change_taken_as_resolved": "7%"}, "dielectric constant κ": {"bar": "missed, with an error in a change of 37% (45% among films), against a bar of 15% and 90% for predicting no change", "least_change_taken_as_resolved": "45%"}, "Tauc gap": {"bar": "missed, with an error in a change of 23%, against a bar of 9% and 39% for predicting no change", "least_change_taken_as_resolved": "26%"}, "mean bond length": {"bar": "missed, with an error in a change of 2.7% among films, against a bar of 2% and 22% for predicting no change", "least_change_taken_as_resolved": "4%"}, "mean coordination number": {"bar": "missed, with an error in a change of 13% (15% among films), against a bar of 10% and 69% for predicting no change", "least_change_taken_as_resolved": "17%"}}}, "atoms_in_the_cell": {"Al": 16, "N": 34, "O": 25, "Si": 26}, "density_g_per_cm3": 2.925, "mean_coordination": 4.0, "mean_bond_length_angstrom": 1.758, "formation_energy_ev_per_atom": -1.86, "static_dielectric_constant": 8.766, "refractive_index": 1.863, "tauc_gap_ev": 4.917, "electronic_dielectric_constant": 3.389, "hse06_gap_between_levels_at_gamma_ev": 3.947, "failures": ["It gave no elastic constants. They came out unstable, which this method's noise can cause."], "structure_from_the_learned_potential": {"cubic_cell_side_angstrom": 10.502, "positions_angstrom": {"Al": [[4.552, 9.719, 6.073], [7.369, 1.336, 2.504], [9.622, 3.878, 3.145], [6.189, 3.924, 1.136], [8.378, 7.244, 10.035], [2.966, 3.9, 7.397], [2.153, 8.574, 9.965], [4.341, 2.327, 2.289], [5.209, 9.959, 2.555], [5.685, 2.13, 7.569], [5.887, 0.872, 10.444], [1.263, 9.352, 5.526], [1.393, 5.225, 2.626], [8.702, 1.788, 9.343], [5.394, 8.352, 10.388], [9.211, 6.299, 7.457]], "N": [[5.18, 6.257, 7.789], [7.953, 1.452, 5.701], [2.445, 5.022, 1.129], [4.436, 6.785, 0.062], [9.911, 1.869, 7.921], [1.749, 8.611, 3.902], [5.999, 4.511, 9.965], [0.661, 9.649, 9.539], [9.278, 3.577, 5.75], [6.509, 9.173, 5.336], [3.354, 4.437, 9.101], [0.759, 8.278, 6.897], [7.926, 5.814, 8.779], [5.569, 4.784, 2.634], [2.17, 7.896, 1.196], [7.277, 0.696, 9.268], [3.13, 6.208, 3.183], [7.809, 7.05, 6.551], [1.551, 3.107, 6.393], [7.36, 3.053, 7.899], [8.436, 5.239, 3.1], [3.324, 2.449, 0.724], [10.326, 9.324, 1.737], [4.311, 2.939, 6.651], [8.294, 7.411, 1.397], [6.095, 2.12, 1.392], [0.267, 5.573, 6.913], [3.683, 3.17, 3.826], [8.587, 2.443, 3.189], [8.657, 3.486, 10.237], [3.841, 7.952, 5.63], [5.771, 9.774, 0.845], [3.261, 10.129, 10.159], [6.787, 8.193, 9.056]], "O": [[7.955, 10.231, 2.295], [9.765, 7.418, 8.847], [6.829, 3.887, 4.78], [0.587, 4.505, 4.136], [5.724, 0.641, 6.55], [1.039, 3.345, 9.955], [3.84, 0.593, 2.308], [2.199, 1.354, 8.216], [8.642, 9.266, 10.337], [0.186, 6.731, 2.614], [4.793, 1.392, 8.993], [2.739, 5.797, 6.781], [8.75, 7.853, 4.059], [6.522, 6.657, 4.261], [9.856, 1.387, 0.27], [3.589, 0.619, 5.165], [1.441, 0.671, 1.325], [2.05, 7.19, 8.85], [3.763, 9.74, 7.637], [6.157, 0.735, 3.77], [4.471, 8.525, 3.104], [8.933, 9.594, 7.832], [0.114, 3.877, 1.736], [0.852, 0.432, 6.066], [4.589, 5.341, 5.206]], "Si": [[4.214, 6.451, 6.341], [7.498, 4.215, 9.184], [8.681, 2.443, 6.932], [0.952, 1.623, 7.167], [2.566, 3.784, 10.469], [8.987, 6.785, 2.814], [8.658, 9.088, 1.479], [3.203, 6.533, 1.273], [2.97, 0.784, 0.894], [10.367, 8.887, 8.257], [1.017, 8.287, 2.377], [1.461, 6.748, 7.406], [4.675, 5.485, 9.36], [10.209, 3.145, 0.332], [4.194, 4.842, 3.706], [3.464, 0.417, 8.672], [0.271, 10.457, 0.484], [6.784, 6.866, 7.886], [7.403, 7.782, 5.065], [3.627, 2.239, 5.295], [3.321, 7.841, 3.984], [7.761, 9.661, 8.976], [6.766, 0.312, 5.32], [8.077, 2.833, 4.721], [0.353, 4.233, 5.827], [6.855, 5.159, 3.735]]}}, "structure_relaxed_by_dft": {"cubic_cell_side_angstrom": 10.499, "positions_angstrom": {"Al": [[4.538, 9.722, 6.079], [7.358, 1.325, 2.494], [9.632, 3.864, 3.161], [6.187, 3.91, 1.134], [8.398, 7.245, 10.023], [2.965, 3.9, 7.392], [2.17, 8.591, 9.959], [4.333, 2.323, 2.29], [5.194, 9.955, 2.56], [5.682, 2.126, 7.566], [5.874, 0.851, 10.441], [1.254, 9.362, 5.516], [1.387, 5.216, 2.627], [8.678, 1.799, 9.329], [5.451, 8.302, 10.435], [9.214, 6.303, 7.449]], "N": [[5.178, 6.254, 7.789], [7.949, 1.447, 5.685], [2.433, 5.024, 1.127], [4.446, 6.77, 0.081], [9.904, 1.88, 7.915], [1.747, 8.611, 3.904], [5.997, 4.507, 9.959], [0.669, 9.654, 9.528], [9.284, 3.561, 5.721], [6.505, 9.165, 5.336], [3.345, 4.437, 9.098], [0.767, 8.278, 6.889], [7.933, 5.811, 8.767], [5.565, 4.78, 2.624], [2.172, 7.899, 1.189], [7.267, 0.689, 9.266], [3.125, 6.212, 3.178], [7.81, 7.046, 6.539], [1.551, 3.113, 6.393], [7.364, 3.037, 7.903], [8.441, 5.231, 3.11], [3.304, 2.459, 0.738], [10.32, 9.302, 1.724], [4.314, 2.94, 6.647], [8.286, 7.395, 1.388], [6.075, 2.109, 1.387], [0.271, 5.58, 6.905], [3.684, 3.17, 3.825], [8.566, 2.449, 3.167], [8.65, 3.49, 10.238], [3.83, 7.949, 5.641], [5.788, 9.752, 0.86], [3.252, 10.156, 10.168], [6.799, 8.182, 9.06]], "O": [[7.964, 10.226, 2.307], [9.777, 7.412, 8.842], [6.819, 3.892, 4.781], [0.603, 4.497, 4.135], [5.723, 0.635, 6.555], [1.026, 3.35, 9.949], [3.832, 0.591, 2.304], [2.202, 1.377, 8.219], [8.655, 9.266, 10.338], [0.192, 6.725, 2.608], [4.794, 1.402, 8.993], [2.74, 5.784, 6.78], [8.757, 7.852, 4.047], [6.525, 6.659, 4.249], [9.837, 1.389, 0.265], [3.586, 0.616, 5.16], [1.417, 0.673, 1.331], [2.073, 7.203, 8.844], [3.755, 9.749, 7.644], [6.147, 0.726, 3.764], [4.475, 8.52, 3.121], [8.936, 9.588, 7.832], [0.119, 3.867, 1.743], [0.849, 0.44, 6.073], [4.588, 5.35, 5.194]], "Si": [[4.213, 6.448, 6.34], [7.496, 4.216, 9.178], [8.681, 2.44, 6.915], [0.951, 1.636, 7.17], [2.554, 3.787, 10.468], [8.986, 6.772, 2.807], [8.649, 9.075, 1.485], [3.194, 6.532, 1.275], [2.946, 0.799, 0.9], [10.376, 8.886, 8.248], [1.023, 8.286, 2.374], [1.472, 6.755, 7.404], [4.671, 5.48, 9.363], [10.196, 3.142, 0.334], [4.19, 4.843, 3.698], [3.458, 0.431, 8.683], [0.254, 10.449, 0.478], [6.785, 6.861, 7.877], [7.407, 7.779, 5.055], [3.633, 2.241, 5.291], [3.317, 7.838, 3.993], [7.765, 9.657, 8.981], [6.758, 0.308, 5.316], [8.057, 2.827, 4.702], [0.355, 4.236, 5.825], [6.85, 5.159, 3.722]]}}, "run_times": ["melt and quench on the learned potential PET-MAD-S 1.6 (with VASP's single points, to correct its pressure), 6 runs (99 to 104 atoms): 4,591 to 7,892 s each on 4 vCPUs (AMD EPYC).", "r²SCAN+rVV10 relaxation in VASP, 6 runs (99 to 104 atoms): 277 to 542 s each on 16 vCPUs (AMD EPYC).", "r²SCAN response to a field in VASP, 4 runs (99 to 104 atoms): 508 to 886 s each on 16 vCPUs (AMD EPYC, Intel Xeon).", "r²SCAN+rVV10 force constants in VASP, 4 runs (99 to 104 atoms): 396 to 541 s each on 16 vCPUs (AMD EPYC, Intel Xeon).", "r²SCAN+rVV10 elastic constants in VASP, 5 runs (99 to 104 atoms): 618 to 875 s each on 16 vCPUs (AMD EPYC, Intel Xeon).", "HSE06 levels in VASP, 4 runs (99 to 104 atoms): 76 to 135 s each on 16 vCPUs (AMD EPYC, Intel Xeon).", "r²SCAN optical spectrum in VASP, 4 runs (99 to 104 atoms): 381 to 486 s each on 16 vCPUs (AMD EPYC).", "r²SCAN+rVV10 elastic constants in VASP, with no result: 495 s on 16 vCPUs (AMD EPYC)."]}